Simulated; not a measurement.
{"formula": "Ba3Ga2Si4", "space_group": "C2/m", "property": "orbital make-up of the electronic states", "method": {"name": "r²SCAN, with Löwdin's projections of the states", "program": "our DFT code", "known_error": "In our tests on 61 crystals, our DFT code and VASP agreed within 0.05 eV on a centre and 1 point on a share nine times in ten, but another choice of orbitals often changes a share by 10 to 60% of itself, and typically moves a centre by 0.1 eV, or by 0.3 for an early metal's d and 0.7 for a metal's p."}, "notes": ["Our DFT code projects the states on free atoms' orbitals, made orthogonal by Löwdin's method, and our own script averages over energy, so counts and shares are approximate.", "A shell's centre is the mean energy of the middle 80% of its filled states, over all its element's atoms, and its marks are the means around their 10% and 90% points. Its count includes its share of the bonds, so a formally empty shell has one too.", "Energies are from the Fermi level, and states are counted down to −17 eV. A shell may have gaps between its marks, so its centre is a mean and needn't be a level. Weight in a distant band can pull a mark far out, and the centre too.", "Densities of states are of both spins, and are converged to about 5%, except beside narrow peaks and in dips. Those at the Fermi level are averaged over about 0.1 eV, so beside a steep edge they take in its tail.", "The rest of the states lies in shells that aren't named, such as most elements' outer s, or in no orbital, as between the atoms. Most metals' empty p shells aren't projected on, so their neighbours' counts and shares take in part of that weight.", "The empty d shell of Ba is projected on for the shares, and not for the counts.", "The d shell of Ba is wide enough to take in part of the neighbours' states, so its weight at the Fermi level can be too high.", "These states are calculated without spin–orbit coupling, which would split Ba 5p."], "structure": {"cell": {"a": 12.58, "b": 4.211, "c": 8.867, "beta": 89.5}, "sites": [["Ba", "2a", 0, 0, 0], ["Ba", "4i", 0.3339, 0, 0.3298], ["Ga", "4i", 0.392, 0, 0.7233], ["Si", "4i", 0.0609, 0, 0.3964], ["Si", "4i", 0.2814, 0, 0.9504]], "relaxed_in": "r²SCAN", "starting_structure": "a calculated one from the Alexandria database"}, "values": {"filled_shells": {"Ba 5p": {"electrons_per_atom": 6.0, "centre_eV": -13.79, "lower_mark_eV": -14.1, "upper_mark_eV": -12.9}, "Ga 4s": {"electrons_per_atom": 1.1, "centre_eV": -7.48, "lower_mark_eV": -10.3, "upper_mark_eV": -4.0}, "Ga 4p": {"electrons_per_atom": 2.7, "centre_eV": -3.3, "lower_mark_eV": -9.7, "upper_mark_eV": -0.6}, "Si 3p": {"electrons_per_atom": 3.3, "centre_eV": -3.27, "lower_mark_eV": -8.0, "upper_mark_eV": -1.0}}, "states_at_the_fermi_level_per_eV_per_atom": 0.38, "mean_states_per_eV_per_atom_in_ranges_from_the_fermi_level": {"−1.5 to 0 eV": 0.34, "−0.3 to 0 eV": 0.41, "0 to 0.3 eV": 0.4, "0 to 1.5 eV": 0.47}, "shares_at_the_fermi_level_percent": {"Ba 5d": 51, "Si 3p": 20, "Ga 4p": 16, "Ga 4s": 1, "the rest": 12}, "states_at_the_fermi_level_per_eV_per_atom_of_its_element": {"Ba 5d": 0.58, "Ga 4s": 0.022, "Ga 4p": 0.27, "Si 3p": 0.17}}, "ground_state": {"method": "r²SCAN", "program": "our DFT code", "energy_above_hull_meV_per_atom": 10, "magnetic_order": "none"}, "notes_on_the_results": {"notes": ["Within 1.5 eV of the Fermi level the density of states, per eV and atom and averaged over about 0.1 eV, is highest (0.53) at +1.35 eV. Within 1.5 eV of the Fermi level it is lowest (0.19) at −1.30 eV."]}, "run_times": {"this_property": ["Our DFT code, r²SCAN single point with density of states, 2 runs (9 atoms, 324 k-points, 2,312-point k-mesh for the density of states): 49 to 98 s each on 16 vCPUs (AMD EPYC).", "Of these, the runs added for the analysis of the shells (methods run: r²SCAN) used 13 vCPU-minutes.", "Of these, the runs added for the analysis of the Fermi level (methods run: r²SCAN) used 26 vCPU-minutes.", "A calculation may also rest on runs that weren't added for it."]}}